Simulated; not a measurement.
{"formula": "Sr3Au2In7", "space_group": "R-3m", "property": "Mössbauer parameters", "of": {"nucleus": "197Au"}, "method": {"name": "r²SCAN", "program": "dft", "known_error": "Those of linear gold(I) were 11 to 38% too small, and those of square-planar gold(III) up to 1.9 mm/s off, most of all where the measured one is near zero."}, "notes": ["Spin–orbit coupling is left out, which can move the gradients at and beside Au and In. In our tests it moved some heavy elements' by next to nothing, and Bi's in Bi₂Se₃ by over half.", "The line was fitted to shifts from −1.47 to +2.45 mm/s, so one outside that range may be further off."], "structure": {"cell": {"a": 6.223, "c": 28.682}, "sites": [["Sr", "3a", 0, 0, 0], ["Sr", "6c", 0, 0, 0.1424], ["Au", "6c", 0, 0, 0.3365], ["In", "3b", 0, 0, 0.5], ["In", "18h", 0.1624, 0.8376, 0.2551]], "relaxed_in": "r²SCAN", "starting_structure": "a calculated one from the Alexandria database"}, "values": {"sites": {"Au": {"isomer_shift_mm_per_s": null, "quadrupole_splitting_mm_per_s": -1.08, "Vzz_1e21_V_per_m2": -10.2, "asymmetry": 0, "Vzz_axis": "along c"}}}, "ground_state": {"method": "r²SCAN", "program": "dft", "energy_above_hull_meV_per_atom": 92, "magnetic_order": "none"}, "notes_on_the_results": {"notes": ["The parameters are for atoms at rest. Velocities are for the γ ray of 77.3 keV. The splitting has the sign of eQVzz, for the ground level's tabulated quadrupole moment Q of +547 mb (Stone, IAEA, INDC(NDS)-0833, 2021).", "At Au the isomer shift comes out as +3.21 mm/s.", "At Au, a coarser mesh of k-points changes the quadrupole splitting by 0.10 mm/s.", "By Löwdin's projections in the DFT code, Au's d orbitals hold 9.66 electrons, and dxy + dx²−y² − (dxz + dyz)/2 − dz² is +0.07, with z along the axis of Vzz. These counts move charge from anions to cations, so they compare only between sites with like neighbours, and to about 0.03 electron. A positive imbalance makes Vzz more positive, but uneven p orbitals, which aren't counted, often outweigh it.", "The isomer shift is against a source in Pt, from the density at the nucleus by a straight line that is fitted to the measured shifts of 12 sites. It misses those by nearly a fifth of their range, so the shift isn't given as a value."]}, "run_times": {"this_property": ["r²SCAN single point with electric field gradients (12 atoms, 700 k-points): 34 s on 4 vCPUs (Intel Xeon).", "r²SCAN single point with electric field gradients on a coarser k-mesh as a check (12 atoms, 320 k-points): 37 s on 4 vCPUs (Intel Xeon).", "r²SCAN single point (12 atoms, 320 k-points): 24 s on 4 vCPUs (AMD EPYC).", "Together these used 6.3 vCPU-minutes."]}}